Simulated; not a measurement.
{"formula": "HfTiO4", "space_group": "P-1", "property": "point defect", "of": {"defect": "O vacancy", "site": ["O", "2i", 0.291, 0.0434, 0.3849]}, "method": {"name": "DD-RSH-CAM supercell at one k-point, with the atoms relaxed from where r²SCAN left them after a search in PBEsol, and corrected for its size, with r²SCAN's changes of energy in a larger supercell of 192 atoms", "program": "Our DFT code for the hybrid's energies, with VASP 6.6.1 for the search and the defect's orbitals, our DFT code for the band gap and the permittivities, and pydefect 0.10.1 for the correction", "known_error": "Seven anion vacancies' levels were 0.2 eV from measured ones on average; those tests had no larger supercell and no relaxation in the hybrid. Those checks against measurement, and any on this hybrid's levels in the notes, took its energies from VASP, and weren't repeated with our DFT code's, which are used here."}, "notes": ["An element's sites are numbered in the order in which the structure lists them.", "The remaining notes are on the crystal's structure and ground state.", "In a wide-gap oxide of Ti, V, Nb, Ta, Mo or W, the gap in r²SCAN is typically 0 to 15% below the measured edge of absorption, by our tests."], "caution": "Some of these results are doubtful; see the notes after them.", "structure": {"cell": {"a": 4.88, "b": 5.021, "c": 5.354, "alpha": 94.65, "beta": 92.22, "gamma": 94.22}, "sites": [["Hf", "2i", 0.0248, 0.2801, 0.2184], ["Ti", "2i", 0.473, 0.2427, 0.6911], ["O", "2i", 0.218, 0.0831, 0.8826], ["O", "2i", 0.2474, 0.5915, 0.0779], ["O", "2i", 0.2557, 0.524, 0.5628], ["O", "2i", 0.291, 0.0434, 0.3849]], "relaxed_in": "r²SCAN", "starting_structure": "an ordered model of a disordered alloy, made by putting other elements into a structure from the Materials Project or the Crystallography Open Database and relaxing it with the learned potential PET-OMat"}, "values": {"host_band_gap_eV": 6.14, "stable_charges": [2, 1, 0], "further_charges_may_be_stable": true, "transition_levels": [{"charges": "+2/+1", "above_valence_band_eV": 4.1, "below_conduction_band_eV": 2.04}, {"charges": "+1/0", "above_valence_band_eV": 4.56, "below_conduction_band_eV": 1.58}], "capture_of_a_carrier": {"charge_before": 1, "captures": "hole", "zero_phonon_line_eV": 4.1, "relaxation_energy_eV": 1.2, "mean_phonon_energy_meV": 76, "huang_rhys_factor": null, "classical_barrier_to_nonradiative_capture_eV": null, "emission_peak_if_radiative_eV": 2.9, "emission_width_at_300_K_eV": 0.75}}, "ground_state": {"method": "r²SCAN", "program": "our DFT code", "energy_above_hull_meV_per_atom": 16, "magnetic_order": "none"}, "notes_on_the_results": {"notes": ["Charges from +2 to 0 were calculated, in a supercell of 96 atoms whose images lie 10.7 Å apart. There, at one mean-value k-point, away from Γ, VASP relaxed 18 defect structures with PBEsol, and then, with r²SCAN, the best at each charge that the defect held. A relaxation stops, often at its first step in the second functional, once it is predicted to gain under 4 meV more in the first or 8 meV in the second, and that gain is counted. One that runs out of steps may have up to 50 meV left. The size correction (after Kumagai and Oba) uses a static permittivity of 18 to 30 by axis. Each of three sites of O had its own search through the charges. The numbers here are for the site O4, on which the defect costs least in r²SCAN, to within 0.1 eV, in mid-gap. Of the four sites that O has, only three were calculated.", "VASP then relaxed the perfect cell and three of the defect's structures in DD-RSH-CAM, on the same lattice. The perfect cell's atoms moved by up to 0.04 Å, which gained 0.46 eV, and the defect's structures were given the same moves beforehand. The valence-band top is the perfect cell's highest level, moved by r²SCAN's step from its k-point to the true top. The gap of 6.14 eV is DD-RSH-CAM's by our DFT code on r²SCAN's structure, plus the 0.15 eV by which relaxing widened it at the cell's k-point. These values leave out spin–orbit coupling, which hardly changes the ground state's gap. DD-RSH-CAM's share of exact exchange falls from 100% at short range to 19% at long range, which is the inverse of the crystal's electronic permittivity, and is half way between at 0.3 Å. Where a band edge is made of d levels whose shell isn't full, DD-RSH-CAM's gap can be far too wide: by 1 to 3 eV in the monoxides from MnO to NiO (Liu et al., 2020, J. Phys.: Condens. Matter 32, 015502). In our tests it is 0.7 eV too wide in TiO₂, whose shell is empty, and in LiCoO₂, whose cobalt has no moment, it is 6.5 eV where HSE06 gives 4.2. Our DFT code then relaxed each of VASP's DD-RSH-CAM supercells further, with its own PAW files, starting from VASP's spins, and sought no other spin. The hybrid's structures, energies and forces, the potentials for its size corrections and the perfect cell's moves, gain and levels are all our DFT code's. VASP's runs give only the shapes and heights of the defect's orbitals, which decide whether a state counts, and the atoms' shares of the spin.", "With r²SCAN, VASP also relaxed the states that are stable or nearly so in a larger supercell, of 192 atoms whose images lie 13.5 Å apart, and corrected them likewise. That changed their energies by −0.05 eV at +2, −0.04 eV at +1 and −0.02 eV at 0. DD-RSH-CAM wasn't run in that cell, and its energies at those charges are given the same changes.", "As the Fermi level rises through the gap, the defect's charge goes from +2 to +1, then 0. (+2/+1) lies 4.10 eV above the valence-band top and 2.04 eV below the conduction-band bottom. (+1/0) lies 4.56 eV above the valence-band top and 1.58 eV below the conduction-band bottom. No negative state was found to be stable in the gap.", "Counting from the valence-band top, the study from r²SCAN's energies, in HSE06's gap of 4.9 eV, has (+2/+1) at 3.43 eV; (+1/0) at 3.70 eV. That puts (+2/+1) 1.48 eV and (+1/0) 1.21 eV below HSE06's conduction-band bottom.", "At a charge of +2, its 2 nearest Ti (at first 1.92 to 1.96 Å away) move by 0.1 to 0.4 Å outwards, and its nearest Hf (at first 2.06 Å away) moves about 0.2 Å outwards. At a charge of +1, with one unpaired electron and 95% of the atoms' spin on one Ti, its 2 nearest Ti (at first 1.92 to 1.96 Å away) move about 0.2 Å outwards, and its nearest Hf (at first 2.06 Å away) moves about 0.2 Å outwards. At a charge of 0, its 2 nearest Ti (at first 1.92 to 1.96 Å away) move by under 0.05 Å on average, and its nearest Hf (at first 2.06 Å away) moves about 0.05 Å outwards.", "At a charge of +1 the defect can capture a hole from the valence-band top, which frees 4.10 eV. The atoms then move, and give 1.20 eV to phonons, so the emission peaks at 2.90 eV. Of that relaxation, 0.29 eV is the correction for the cell's size, mostly for the ions' polarisation beyond it. The motion and its forces are only those within the cell. By the forces that set off that motion, the phonons' mean energy is 76 meV. That makes the band 0.71 eV wide at half its height in the cold, and 0.75 eV at 300 K. The classical barrier to capture and the Huang–Rhys factor are too sensitive to the small forces that were left on the initial structure to be given. Any error in DD-RSH-CAM's gap passes into these energies. Stiff modes rule the phonons' mean energy, so a Huang–Rhys factor made from it would be a lower bound. This hybrid's light wasn't checked against measurement.", "No run was made at a negative charge, since the search stops where PBEsol shows no level of the defect's own for more electrons, so such a state isn't ruled out.", "The levels on the other sites are only for information, and are from r²SCAN's energies in the first supercell, counted from HSE06's valence-band top. On O1 it costs 0.13 eV more in mid-gap, and has (+2/+1) at 3.79 eV; (+1/0) at 3.86 eV. On O3 it costs 0.10 eV more in mid-gap, and has (+2/+1) at 3.49 eV; (+1/0) at 3.81 eV."]}, "run_times": {"this_property": ["Our DFT code, r²SCAN DFPT permittivity and Born charges with their ground state (12 atoms, 80 k-points, further k-points of its own for the field's response): 7 s on 16 vCPUs (AMD EPYC).", "Our DFT code, RPA@r²SCAN dielectric matrix at one q-point with its ground state (12 atoms, 6 k-points, 1,169 empty bands, 150 eV screening cutoff): 23 s on 16 vCPUs (AMD EPYC).", "Our DFT code, DD-RSH-CAM single point (12 atoms, 48 k-points): 46 s on 16 vCPUs (AMD EPYC).", "Our DFT code, DD-RSH-CAM's screened stand-in single point with band energies (12 atoms, 48 k-points, bands at 8 k-points): 97 s on 16 vCPUs (AMD EPYC).", "Our DFT code, r²SCAN single point (12 atoms, 80 k-points): 9 s on 4 vCPUs (Intel Xeon 6975P-C).", "Our DFT code, HSE06 single point with band energies (12 atoms, 48 k-points, bands at 8 k-points): 93 s on 16 vCPUs (AMD EPYC).", "Our DFT code, r²SCAN single point with band energies (12 atoms, 160 k-points, bands at 4 k-points): 17 s on 4 vCPUs (Intel Xeon 6975P-C).", "Our DFT code, r²SCAN DFPT Γ-point phonons, permittivity and Born charges with their ground state (12 atoms, 80 k-points, further k-points of its own for the field's response): 1.7 min on 4 vCPUs (Intel Xeon Platinum 8488C).", "pydefect, finite-size charge corrections, 23 runs: 2 to 3 s each on 4 vCPUs, summing to 51 s.", "pydefect, finite-size charge corrections, 3 runs: 1 to 3 s each on 16 vCPUs, summing to 7 s.", "Our DFT code, DD-RSH-CAM single point of a supercell, 2 runs (1 k-point): 89 s (95 atoms) and 6.6 min (96 atoms) on 16 vCPUs (Intel Xeon).", "Our DFT code, DD-RSH-CAM further relaxation of a supercell's atoms, 4 runs (1 k-point): from 5.1 min (95 atoms, 3 steps) to 33 min (95 atoms, spin-polarised, 4 steps) on 16 vCPUs (Intel Xeon), summing to 69 min.", "Its runs, timed or not, include those on the perfect crystal, and the semilocal search for the defect's structures."]}}